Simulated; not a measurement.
{"formula": "Ce3Ni2Sn7", "space_group": "Cmmm", "property": "Bader charges", "method": {"name": "r²SCAN, with Bader's analysis of the density", "program": "our DFT code", "known_error": "In our tests on over 100 crystals, our DFT code's and VASP's mean charges of an element differed by 0.01 e in the median, and by about 0.3 e at most, in perchlorates, where our DFT code's match a calculation with all the electrons."}, "notes": ["Sites are numbered by element in the order of the structure's list, and are given only where an element's atoms differ by 0.05 e or more.", "A Bader charge is not an oxidation state: in a salt it's usually smaller, and in an alloy it also counts how the atoms share the space.", "Our own script averages the atoms' charges, and gives any maximum of the density on a bond between two like atoms of a non-metal or metalloid to those atoms.", "Electrons between the atoms, as in an electride, count as an atom's unless the density has a maximum there.", "The values leave out spin–orbit coupling.", "The remaining notes are on the crystal's structure and ground state.", "r²SCAN leaves the 4f electron of trivalent Ce at the Fermi level, which can make an insulator a metal. A partly filled 4f shell has several states in r²SCAN, and a calculation can end in one that is up to 0.1 eV per atom above the lowest.", "r²SCAN can give a metal moments that are too large, or that the real one lacks, and can choose the wrong order."], "caution": "The crystal's structure or ground state is in some doubt; see the notes after the results.", "structure": {"cell": {"a": 4.601, "b": 27.496, "c": 4.581}, "sites": [["Ce", "2a", 0, 0, 0], ["Ce", "4j", 0, 0.3153, 0.5], ["Ni", "4i", 0, 0.1279, 0], ["Sn", "2c", 0.5, 0, 0.5], ["Sn", "4i", 0, 0.2184, 0], ["Sn", "4i", 0, 0.4105, 0], ["Sn", "4j", 0, 0.089, 0.5]], "relaxed_in": "r²SCAN", "starting_structure": "a measured one from the Crystallography Open Database"}, "values": {"mean_charges_e": {"Ce": 1.38, "Ni": -0.58, "Sn": -0.42}, "charges_of_unlike_sites_e": {"Ce1": 1.32, "Ce2": 1.41, "Sn1": -0.41, "Sn2": -0.77, "Sn3": -0.26, "Sn4": -0.25}, "mean_basin_volumes_Å3": {"Ce": 22.9, "Ni": 16.2, "Sn": 27.0}}, "ground_state": {"method": "r²SCAN", "program": "our DFT code", "energy_above_hull_meV_per_atom": 0, "magnetic_order": "ferrimagnetic", "kind_of_order_is_decided_in_this_method": false}, "notes_on_the_results": {"notes": ["The remaining notes are on the crystal's structure and ground state.", "The magnetic order is undecided, since the lowest states are too close to rank with confidence.", "A further run with spin–orbit coupling ended with markedly other moments than the ground state's, which may or may not be the coupling's doing."]}, "run_times": {"this_property": ["Our DFT code, r²SCAN single point with Bader charges (12 atoms, 324 k-points, spin-polarised): 4.5 min on 16 vCPUs (AMD EPYC)."]}}